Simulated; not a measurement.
{"formula": "EuMn7O12", "space_group": "Im-3", "property": "optical response and colour of a metal", "method": {"name": "r²SCAN+U (U = 1.7 eV on Mn)", "program": "dft", "known_error": "In our tests on 21 metals, its reflectance near 633 nm missed the measured one by 4 percentage points in the median, but by 19 to 28 in copper, TiN and AuAl₂, and in an earlier test by 38 in VN."}, "notes": ["The spectrum is that of independent particles, without local fields or spin–orbit coupling. The free electrons' damping isn't calculated, but taken as 0.1 eV. The transitions between bands are smeared by 0.1 eV, and their lifetimes, which would smooth peaks and dips, are left out.", "A reflectance is a flat surface's at normal incidence, and the colour is that of its mirror reflection in daylight. They and ε are means over polarisations. The film is free-standing and has that mean ε, and the sunlight is AM1.5G. The sphere is far smaller than the wavelength, and a value for a range is a mean over photon energy. The dip is the lowest clear local minimum from 390 to 750 nm, and its place is only rough.", "The lowest plasmon is taken as the first energy at which ε₁ rises through zero with an ε₂ under 2, or under 5 if that zero is sharp.", "The remaining notes are on the crystal's structure and ground state.", "r²SCAN puts Eu's filled 4f levels too high, which narrows the gap of a compound of divalent Eu or closes it, and its volume can be 5% too small. It also binds trivalent Eu too weakly, by about 0.6 eV for each Eu atom beyond its usual error, in our test against measurement.", "r²SCAN+U can choose the wrong magnetic order, or give one to a crystal that really has none."], "caution": "The crystal's structure or ground state is in some doubt; see the notes after the results.", "structure": {"cell": {"a": 7.443}, "sites": [["Eu", "2a", 0, 0, 0], ["Mn", "6b", 0, 0.5, 0.5], ["Mn", "8c", 0.25, 0.25, 0.25], ["O", "24g", 0, 0.1767, 0.3087]], "relaxed_in": "r²SCAN+U (U = 1.7 eV on Mn)", "starting_structure": "a calculated one from the Open Quantum Materials Database"}, "values": {"unscreened_plasma_energy_of_free_electrons_eV": 2.2, "least_unscreened_plasma_energy_over_polarisations_eV": 2.13, "lowest_plasmon_eV": null, "interband_onset_eV": null, "reflectance_percent": {"450 nm": 13, "550 nm": 12, "633 nm": 12, "650 nm": 13}, "permittivity_at_633_nm": {"ε1": 1.8, "ε2": 2.3}, "dip_in_reflectance": {"wavelength_nm": 620, "reflectance_percent": 12}, "interband_ε2": {"0.5 eV": 13, "0.75 eV": 12, "1 eV": 9.6, "1.25 eV": 5.2, "1.5 eV": 3.3, "2 eV": 2.3, "3 eV": 1.6, "5 eV": 5.0}, "colour_CIELAB": {"L*": 43, "a*": -1, "b*": -1, "C*": 2}, "sunlight_absorbed_by_an_opaque_piece_percent": 69, "daylight_through_a_10_nm_film_percent": 78, "absorption_of_a_small_sphere_in_water_um2_per_um3": {"400 to 700 nm": 12, "700 to 1350 nm": 21}, "mean_interband_ε2_from_800_to_2500_nm": 8.5}, "ground_state": {"method": "r²SCAN+U", "program": "dft", "energy_above_hull_meV_per_atom": 6, "magnetic_order": "ferromagnetic", "kind_of_order_is_decided_in_this_method": false}, "notes_on_the_results": {"notes": ["The free electrons' plasma energy is 2.20 eV (2.2 along a, 2.2 along b and 2.1 along c). The mean ε₁ first rises through zero at 1.58 eV, but with an ε₂ of 3.1 that is too damped to count as a plasmon. With such a loss a zero counts only if its width is under a fifth of its energy, and this one's width is 0.71 eV. The mean ε has no plasmon up to 24 eV.", "Up to 8 eV, the mean ε₂ of the transitions between bands has local peaks of 3.7 at 3.6 eV and 5.9 at 5.2 eV. It is already over 1 at 0.3 eV, the lowest energy that is looked at, so no onset is given.", "Between 0.5 and 5 eV, a small sphere of it in water absorbs with its most prominent peak at 1.44 eV, where its cross-section for each volume is 31 μm² per μm³ and ε is −1.6 + 3.9i for the polarisation that absorbs most. The sphere's plasmon needs ε₁ near −3.5 and a small ε₂.", "These are the figures of the magnetic order that is given, and can change much with that order. The plasma energy and colour can be far off if the moments are false. Its magnetic order, with its orbitals, has less symmetry than the structure, and so adds to any difference between polarisations. Domains, or warmth, would average that part out. r²SCAN+U misplaces the f levels of Eu, so the transitions from or to them are unreliable.", "The remaining notes are on the crystal's structure and ground state.", "Its Eu has a moment of about 6 μB, which marks it as trivalent, or nearly so. The real trivalent ion has no moment in its ground state, since its orbital moment, which is left out here, cancels its spin. r²SCAN+U also puts its one empty majority-spin 4f level at or just above the Fermi level, which closes any real gap or makes it far too narrow.", "The magnetic order is undecided, since the states that were compared may fill their orbitals differently.", "The crystal comes out as a metal with its U, which suits insulators: a U favours moments, and an order of charges or orbitals that would open a gap can be missed."]}, "run_times": {"this_property": ["r²SCAN+U single point with independent-particle optics (20 atoms, 8×8×8 k-mesh, 233 bands, k·p interpolation between the k-points, spin-polarised): 3.2 min on 16 vCPUs (AMD EPYC)."]}}